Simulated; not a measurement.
{"material": "amorphous Ti₀.₇Hf₀.₃O₂ on InP", "family": "amorphous insulators on silicon, germanium and other cubic channels", "design": {"channel": "InP", "host": "Ti", "guest": "Hf", "share": 0.3, "nitrogen": 0}, "what": "one periodic stack of amorphous Ti₀.₇Hf₀.₃O₂ and InP(001), with two interfaces", "formula": "Hf14In48Ti33O106P40", "method": "A stack is periodic, with two abrupt interfaces on InP(001), and has no native oxide, interlayer, hydrogen or fixed charge. Both of the channel's faces end in In. The insulator has just enough extra anions to take the electrons of the faces' cut bonds. The insulator was melted and quenched between the faces by the learned potential PET-MAD, with every mass set to 25 u, under restraints that keep the channel whole, its back bonds free of anions, the anions apart and the film unpolarised. Then r²SCAN relaxed it for up to about eight steps at one k-point, with the channel's inner planes held, and lined up the two sides by the potentials at their atoms. The insulator's edges are medians over 6 cells of the glass alone, which PET-MAD quenched and r²SCAN relaxed. They are from PBE0 with 1/ε∞ of exact exchange, in one snapshot of PET-MAD's zero-point and 300 K vibrations. The channel's edges are HSE06's at r²SCAN's lattice, with the valence edge raised as spin–orbit coupling raises r²SCAN's. The code is our DFT code, but for the channel's lattice and spin–orbit shift and the glass's ε∞, which are VASP's.", "check_against_measurements": {"summary": "This method failed its check, against internal photoemission from one group on 12 channels and photoemission from seven groups on silicon. Between channels, a change in the insulator's conduction edge over the channel's valence edge was 0.68 eV off (root mean square), where 0.5 was allowed and predicting no change gives 0.70. A change of insulator was 0.69 eV off for electrons, against 0.64, and 0.87 for holes, against 0.92. Without silica, both were about twice as far off as predicting no change. Against internal photoemission, the conduction edges of insulators other than silica lay 0.5 eV too low on silicon, on average, and 0.5 eV too high on germanium. Barriers for holes were 0.7 eV too high on average, and Al₂O₃'s and HfO₂'s on silicon 0.9 to 2.3 eV too high. Nine of the alloy channels weren't compared, SiGe among them. The channel's gap, which the barrier for electrons subtracts, is unchecked, as are the density, the permittivity and the bonds.", "properties": {}}, "caveats": ["The potential feels no long-range field, and it sets where the ions near the interface end up, and so the interface's dipole. Melting eight pairs again in r²SCAN moved their mean barriers by up to 0.7 eV, and the standard errors leave that out.", "A stack has a gap if r²SCAN gives it over 0.3 eV at its one k-point. The others are averaged in, and the mean is unsound if they are the majority.", "By our own rule, a cell is partly crystallised if its cations' strongest Bragg peak is over half a perfect crystal's. Glassy ones have 0.15 to 0.4 of it, and some lie between.", "The hybrid's gaps of these glasses can miss those of real films by about 2 eV either way. Silica's is 9.9 eV against a measured 8.9 (Afanas'ev and Stesmans, 2000)."], "this_stack": {"electron_barrier_ev": 1.282, "hole_barrier_ev": 2.306, "r2scan_gap_at_one_k_point_ev": 1.559}, "mean_of_all_stacks": {"electron_barrier_ev": 1.465, "hole_barrier_ev": 2.123, "percent_with_a_gap": 100.0}, "partly_crystallised": false, "strongest_bragg_peak_of_the_cations": 0.238, "mean_atom_of_the_channel_faces": {"bonds_to_insulator_anions": 2.625, "bonds_to_insulator_cations": 0.562, "bonds_along_the_face": 0.0, "share_with_under_four_bonds": 0.0}, "largest_force_left_ev_angstrom": 0.082, "quench_ps": 13.8, "structure_from_learned_potential": {"lattice_angstrom": [[11.81, 0.0, 0.0], [0.0, 11.81, 0.0], [0.0, 0.0, 31.567]], "sites_fractional": [["In", 0.9845, 0.9997, 0.4516], ["In", 0.2097, 0.1986, 0.4717], ["In", 0.9812, 0.487, 0.4758], ["In", 0.2746, 0.7611, 0.4808], ["In", 0.5101, 0.0149, 0.4584], ["In", 0.753, 0.2686, 0.459], ["In", 0.5425, 0.5392, 0.4766], ["In", 0.7509, 0.7739, 0.4644], ["P", 0.124, 0.3707, 0.428], ["P", 0.3624, 0.128, 0.4199], ["P", 0.1322, 0.8657, 0.4237], ["P", 0.3774, 0.6249, 0.4284], ["P", 0.6188, 0.3949, 0.4211], ["P", 0.8728, 0.1397, 0.4116], ["P", 0.6239, 0.8771, 0.4135], ["P", 0.8746, 0.6247, 0.4262], ["In", 0.01, 0.2596, 0.3724], ["In", 0.2458, 0.994, 0.3735], ["In", 0.0017, 0.7478, 0.3757], ["In", 0.2519, 0.4989, 0.3789], ["In", 0.4987, 0.2554, 0.3753], ["In", 0.7511, 0.0026, 0.3713], ["In", 0.4929, 0.7445, 0.3749], ["In", 0.7533, 0.5057, 0.3739], ["P", 0.125, 0.125, 0.3273], ["P", 0.375, 0.375, 0.3273], ["P", 0.125, 0.625, 0.3273], ["P", 0.375, 0.875, 0.3273], ["P", 0.625, 0.125, 0.3273], ["P", 0.875, 0.375, 0.3273], ["P", 0.625, 0.625, 0.3273], ["P", 0.875, 0.875, 0.3273], ["In", 0.0, 0.0, 0.2806], ["In", 0.25, 0.25, 0.2806], ["In", 0.0, 0.5, 0.2806], ["In", 0.25, 0.75, 0.2806], ["In", 0.5, 0.0, 0.2806], ["In", 0.75, 0.25, 0.2806], ["In", 0.5, 0.5, 0.2806], ["In", 0.75, 0.75, 0.2806], ["P", 0.125, 0.375, 0.2338], ["P", 0.375, 0.125, 0.2338], ["P", 0.125, 0.875, 0.2338], ["P", 0.375, 0.625, 0.2338], ["P", 0.625, 0.375, 0.2338], ["P", 0.875, 0.125, 0.2338], ["P", 0.625, 0.875, 0.2338], ["P", 0.875, 0.625, 0.2338], ["In", 0.0, 0.25, 0.1871], ["In", 0.25, 0.0, 0.1871], ["In", 0.0, 0.75, 0.1871], ["In", 0.25, 0.5, 0.1871], ["In", 0.5, 0.25, 0.1871], ["In", 0.75, 0.0, 0.1871], ["In", 0.5, 0.75, 0.1871], ["In", 0.75, 0.5, 0.1871], ["P", 0.125, 0.125, 0.1403], ["P", 0.375, 0.375, 0.1403], ["P", 0.125, 0.625, 0.1403], ["P", 0.375, 0.875, 0.1403], ["P", 0.625, 0.125, 0.1403], ["P", 0.875, 0.375, 0.1403], ["P", 0.625, 0.625, 0.1403], ["P", 0.875, 0.875, 0.1403], ["In", 0.0053, 0.9898, 0.0928], ["In", 0.2615, 0.2409, 0.0908], ["In", 0.9986, 0.4986, 0.0928], ["In", 0.2418, 0.7597, 0.0941], ["In", 0.4989, 0.004, 0.0913], ["In", 0.7469, 0.2546, 0.0927], ["In", 0.5053, 0.4924, 0.0944], ["In", 0.7508, 0.7535, 0.0904], ["P", 0.1271, 0.3692, 0.0481], ["P", 0.3832, 0.1189, 0.0375], ["P", 0.1251, 0.8712, 0.0408], ["P", 0.3771, 0.6281, 0.0561], ["P", 0.6266, 0.3805, 0.0413], ["P", 0.8638, 0.111, 0.0523], ["P", 0.6276, 0.8854, 0.0428], ["P", 0.8778, 0.6232, 0.0423], ["In", 0.0082, 0.2145, 0.0121], ["In", 0.2503, 0.9915, 0.9846], ["In", 0.0277, 0.7129, 0.9927], ["In", 0.2487, 0.516, 0.0106], ["In", 0.5414, 0.2292, 0.9916], ["In", 0.7636, 0.9937, 0.9899], ["In", 0.4799, 0.7592, 0.0059], ["In", 0.7303, 0.5328, 0.9933], ["O", 0.8654, 0.453, 0.7696], ["O", 0.2056, 0.2862, 0.8346], ["O", 0.7735, 0.5354, 0.8394], ["O", 0.1663, 0.3563, 0.928], ["O", 0.2083, 0.6741, 0.6041], ["Ti", 0.1043, 0.2191, 0.9244], ["Ti", 0.4609, 0.5569, 0.9126], ["O", 0.7742, 0.4031, 0.9482], ["O", 0.1534, 0.9224, 0.7065], ["Hf", 0.797, 0.307, 0.6535], ["O", 0.5772, 0.7565, 0.5828], ["O", 0.3606, 0.5118, 0.8761], ["O", 0.3647, 0.8597, 0.8517], ["Ti", 0.6469, 0.7311, 0.9214], ["O", 0.7053, 0.8779, 0.9355], ["O", 0.6863, 0.2926, 0.5307], ["Ti", 0.9242, 0.1182, 0.8459], ["O", 0.0756, 0.1545, 0.5819], ["Ti", 0.196, 0.1394, 0.8386], ["O", 0.5696, 0.4487, 0.9235], ["O", 0.4545, 0.4903, 0.5299], ["O", 0.2029, 0.937, 0.6053], ["O", 0.1372, 0.1407, 0.9751], ["O", 0.9298, 0.966, 0.8776], ["O", 0.134, 0.5863, 0.9668], ["O", 0.5726, 0.4371, 0.6987], ["O", 0.3722, 0.7992, 0.637], ["Ti", 0.8392, 0.8738, 0.7755], ["Ti", 0.1315, 0.6373, 0.651], ["Ti", 0.7049, 0.4846, 0.8986], ["Ti", 0.7139, 0.4529, 0.7304], ["O", 0.3678, 0.7037, 0.5466], ["Hf", 0.4327, 0.3844, 0.7333], ["O", 0.4088, 0.9274, 0.5684], ["O", 0.7481, 0.341, 0.8747], ["Ti", 0.7731, 0.3814, 0.8171], ["Hf", 0.3157, 0.8221, 0.9125], ["O", 0.1622, 0.9018, 0.9311], ["O", 0.9272, 0.9815, 0.9673], ["O", 0.7597, 0.9617, 0.5908], ["O", 0.5832, 0.0263, 0.8791], ["O", 0.6089, 0.6643, 0.9766], ["O", 0.877, 0.3054, 0.5912], ["O", 0.3917, 0.5594, 0.7242], ["O", 0.419, 0.8711, 0.4847], ["Hf", 0.1331, 0.0051, 0.5536], ["O", 0.7007, 0.5344, 0.5155], ["O", 0.059, 0.0758, 0.812], ["O", 0.7485, 0.1463, 0.6501], ["Ti", 0.2938, 0.168, 0.6718], ["O", 0.9648, 0.7658, 0.9358], ["O", 0.2008, 0.7124, 0.7035], ["O", 0.0167, 0.6983, 0.824], ["O", 0.6252, 0.6686, 0.6679], ["O", 0.178, 0.2969, 0.6403], ["O", 0.9326, 0.5046, 0.5466], ["O", 0.4763, 0.1269, 0.5199], ["O", 0.9522, 0.1169, 0.7321], ["O", 0.0083, 0.2127, 0.8737], ["Ti", 0.5308, 0.7777, 0.6418], ["O", 0.7972, 0.129, 0.8864], ["O", 0.0648, 0.1073, 0.4978], ["O", 0.1929, 0.1171, 0.8951], ["O", 0.3266, 0.8609, 0.7601], ["Ti", 0.6714, 0.0302, 0.6277], ["Ti", 0.1558, 0.3982, 0.799], ["O", 0.8879, 0.3336, 0.4975], ["O", 0.8145, 0.7297, 0.7976], ["Hf", 0.7703, 0.4248, 0.5588], ["O", 0.9837, 0.9309, 0.5562], ["Ti", 0.4067, 0.1181, 0.7906], ["Ti", 0.6788, 0.6698, 0.8264], ["O", 0.567, 0.1013, 0.5917], ["O", 0.2548, 0.0919, 0.7805], ["Ti", 0.7975, 0.2503, 0.9288], ["Ti", 0.4151, 0.0828, 0.5686], ["Hf", 0.6237, 0.7384, 0.7302], ["O", 0.0911, 0.3409, 0.5398], ["O", 0.0575, 0.5086, 0.6225], ["O", 0.4728, 0.7259, 0.9177], ["O", 0.6503, 0.1249, 0.4694], ["O", 0.0717, 0.3149, 0.7646], ["Ti", 0.3799, 0.5515, 0.5709], ["Ti", 0.4524, 0.0899, 0.8978], ["Ti", 0.6218, 0.5102, 0.6437], ["Ti", 0.4303, 0.8519, 0.801], ["O", 0.8307, 0.0998, 0.5326], ["O", 0.5976, 0.9102, 0.6517], ["Hf", 0.2139, 0.2697, 0.5797], ["Ti", 0.0863, 0.3996, 0.6638], ["O", 0.8557, 0.9118, 0.4817], ["Ti", 0.0014, 0.9078, 0.9258], ["Hf", 0.098, 0.0499, 0.7469], ["O", 0.7091, 0.1656, 0.9664], ["Hf", 0.6531, 0.1275, 0.5326], ["O", 0.026, 0.748, 0.6586], ["O", 0.3384, 0.1726, 0.6097], ["O", 0.7231, 0.5703, 0.5953], ["O", 0.1372, 0.4953, 0.8534], ["O", 0.4834, 0.5445, 0.6158], ["Ti", 0.5101, 0.8362, 0.5303], ["O", 0.6735, 0.3759, 0.6149], ["Ti", 0.1559, 0.6427, 0.8328], ["O", 0.7373, 0.8601, 0.7332], ["Ti", 0.255, 0.5808, 0.743], ["O", 0.4781, 0.2036, 0.9328], ["Ti", 0.6867, 0.6681, 0.5522], ["O", 0.5914, 0.7119, 0.5013], ["O", 0.2814, 0.4253, 0.7664], ["O", 0.5582, 0.7473, 0.7924], ["O", 0.3627, 0.0328, 0.6849], ["Ti", 0.0872, 0.4984, 0.5576], ["O", 0.5971, 0.6047, 0.8723], ["O", 0.9575, 0.3313, 0.6815], ["O", 0.6817, 0.5937, 0.7546], ["O", 0.9638, 0.6795, 0.7353], ["O", 0.796, 0.7658, 0.537], ["O", 0.8577, 0.2387, 0.8069], ["O", 0.2572, 0.4432, 0.5752], ["O", 0.7635, 0.2956, 0.7174], ["O", 0.351, 0.526, 0.9548], ["Ti", 0.2808, 0.8158, 0.5853], ["Hf", 0.9161, 0.2705, 0.7467], ["Ti", 0.8414, 0.9268, 0.5416], ["O", 0.0911, 0.5415, 0.7787], ["O", 0.3723, 0.132, 0.8472], ["O", 0.1622, 0.5092, 0.6924], ["O", 0.3355, 0.8197, 0.9775], ["O", 0.7951, 0.9781, 0.814], ["O", 0.2137, 0.6883, 0.8869], ["Hf", 0.9519, 0.2209, 0.5433], ["O", 0.1707, 0.1503, 0.7025], ["O", 0.7695, 0.4817, 0.676], ["O", 0.3733, 0.9871, 0.9279], ["Hf", 0.7365, 0.9627, 0.8768], ["O", 0.4805, 0.7959, 0.7047], ["O", 0.2671, 0.6632, 0.7923], ["Hf", 0.2133, 0.5147, 0.9126], ["O", 0.6537, 0.3834, 0.7847], ["O", 0.9435, 0.2424, 0.9493], ["Ti", 0.9421, 0.6089, 0.7834], ["O", 0.7581, 0.6174, 0.9264], ["O", 0.1236, 0.5729, 0.5114], ["O", 0.3702, 0.2919, 0.6897], ["O", 0.2617, 0.1381, 0.5361], ["Hf", 0.3245, 0.8727, 0.6975], ["O", 0.4928, 0.9908, 0.7893], ["O", 0.9838, 0.898, 0.7523], ["O", 0.2064, 0.8581, 0.5307], ["O", 0.6935, 0.7918, 0.8629], ["O", 0.6169, 0.9425, 0.522], ["Ti", 0.0576, 0.7949, 0.7119], ["O", 0.4587, 0.2486, 0.7696]]}, "structure_after_r2scan": {"lattice_angstrom": [[11.81, 0.0, 0.0], [0.0, 11.81, 0.0], [0.0, 0.0, 31.567]], "sites_fractional": [["In", 0.9829, 0.0028, 0.4528], ["In", 0.2116, 0.1991, 0.4727], ["In", 0.9796, 0.483, 0.4773], ["In", 0.2704, 0.765, 0.4782], ["In", 0.5103, 0.0138, 0.4596], ["In", 0.7495, 0.2618, 0.4626], ["In", 0.5421, 0.5354, 0.4772], ["In", 0.7482, 0.7714, 0.4654], ["P", 0.1235, 0.3696, 0.4294], ["P", 0.3628, 0.1277, 0.4209], ["P", 0.1297, 0.8682, 0.4237], ["P", 0.3772, 0.6239, 0.4291], ["P", 0.6192, 0.3908, 0.4228], ["P", 0.871, 0.1409, 0.4125], ["P", 0.6243, 0.8767, 0.4141], ["P", 0.8735, 0.6226, 0.4277], ["In", 0.0103, 0.2594, 0.3729], ["In", 0.2464, 0.9949, 0.3736], ["In", 0.9998, 0.7462, 0.3762], ["In", 0.2518, 0.4983, 0.3793], ["In", 0.4985, 0.2548, 0.3756], ["In", 0.7512, 0.0023, 0.3715], ["In", 0.4927, 0.7439, 0.3752], ["In", 0.7523, 0.5036, 0.3748], ["P", 0.125, 0.125, 0.3273], ["P", 0.375, 0.375, 0.3273], ["P", 0.125, 0.625, 0.3273], ["P", 0.375, 0.875, 0.3273], ["P", 0.625, 0.125, 0.3273], ["P", 0.875, 0.375, 0.3273], ["P", 0.625, 0.625, 0.3273], ["P", 0.875, 0.875, 0.3273], ["In", 0.0, 0.0, 0.2806], ["In", 0.25, 0.25, 0.2806], ["In", 0.0, 0.5, 0.2806], ["In", 0.25, 0.75, 0.2806], ["In", 0.5, 0.0, 0.2806], ["In", 0.75, 0.25, 0.2806], ["In", 0.5, 0.5, 0.2806], ["In", 0.75, 0.75, 0.2806], ["P", 0.125, 0.375, 0.2338], ["P", 0.375, 0.125, 0.2338], ["P", 0.125, 0.875, 0.2338], ["P", 0.375, 0.625, 0.2338], ["P", 0.625, 0.375, 0.2338], ["P", 0.875, 0.125, 0.2338], ["P", 0.625, 0.875, 0.2338], ["P", 0.875, 0.625, 0.2338], ["In", 0.0, 0.25, 0.1871], ["In", 0.25, 0.0, 0.1871], ["In", 0.0, 0.75, 0.1871], ["In", 0.25, 0.5, 0.1871], ["In", 0.5, 0.25, 0.1871], ["In", 0.75, 0.0, 0.1871], ["In", 0.5, 0.75, 0.1871], ["In", 0.75, 0.5, 0.1871], ["P", 0.125, 0.125, 0.1403], ["P", 0.375, 0.375, 0.1403], ["P", 0.125, 0.625, 0.1403], ["P", 0.375, 0.875, 0.1403], ["P", 0.625, 0.125, 0.1403], ["P", 0.875, 0.375, 0.1403], ["P", 0.625, 0.625, 0.1403], ["P", 0.875, 0.875, 0.1403], ["In", 0.0047, 0.9906, 0.0927], ["In", 0.2608, 0.2408, 0.091], ["In", 0.9989, 0.4988, 0.093], ["In", 0.2421, 0.7596, 0.0942], ["In", 0.4994, 0.0032, 0.0912], ["In", 0.7465, 0.2549, 0.093], ["In", 0.5057, 0.4921, 0.0946], ["In", 0.7506, 0.753, 0.0905], ["P", 0.1254, 0.368, 0.0479], ["P", 0.3837, 0.1203, 0.0377], ["P", 0.1257, 0.8723, 0.0412], ["P", 0.3775, 0.6278, 0.0565], ["P", 0.6281, 0.3813, 0.0415], ["P", 0.8618, 0.1108, 0.0522], ["P", 0.6269, 0.8835, 0.0427], ["P", 0.8792, 0.6243, 0.0426], ["In", 0.0051, 0.2148, 0.0117], ["In", 0.2523, 0.9909, 0.9861], ["In", 0.0305, 0.7139, 0.9939], ["In", 0.2496, 0.5136, 0.0117], ["In", 0.5421, 0.231, 0.9924], ["In", 0.7638, 0.9935, 0.9908], ["In", 0.4794, 0.7566, 0.0055], ["In", 0.7327, 0.5317, 0.994], ["O", 0.8657, 0.4519, 0.7716], ["O", 0.2141, 0.2887, 0.8367], ["O", 0.768, 0.5302, 0.8413], ["O", 0.1682, 0.3562, 0.93], ["O", 0.2188, 0.6722, 0.6067], ["Ti", 0.1087, 0.2173, 0.926], ["Ti", 0.4619, 0.5561, 0.9136], ["O", 0.7768, 0.4027, 0.9484], ["O", 0.1565, 0.9222, 0.7058], ["Hf", 0.8007, 0.3042, 0.6552], ["O", 0.5794, 0.7501, 0.5839], ["O", 0.3612, 0.5117, 0.8769], ["O", 0.3658, 0.8577, 0.8524], ["Ti", 0.6483, 0.7287, 0.9226], ["O", 0.7087, 0.8768, 0.9361], ["O", 0.6876, 0.2792, 0.5342], ["Ti", 0.9255, 0.1123, 0.8456], ["O", 0.0788, 0.1511, 0.5828], ["Ti", 0.1864, 0.1425, 0.8413], ["O", 0.5699, 0.4475, 0.9252], ["O", 0.4503, 0.4858, 0.5297], ["O", 0.2088, 0.9362, 0.6057], ["O", 0.137, 0.1393, 0.9765], ["O", 0.9304, 0.9631, 0.8787], ["O", 0.1359, 0.5863, 0.968], ["O", 0.5752, 0.4339, 0.6993], ["O", 0.3786, 0.801, 0.638], ["Ti", 0.8448, 0.8683, 0.7768], ["Ti", 0.137, 0.6349, 0.6521], ["Ti", 0.705, 0.4823, 0.8995], ["Ti", 0.7167, 0.4519, 0.7312], ["O", 0.3728, 0.7018, 0.5485], ["Hf", 0.438, 0.3817, 0.7362], ["O", 0.4139, 0.9232, 0.569], ["O", 0.7457, 0.337, 0.8757], ["Ti", 0.771, 0.3779, 0.8181], ["Hf", 0.3162, 0.8229, 0.9137], ["O", 0.1634, 0.9029, 0.9318], ["O", 0.9284, 0.9784, 0.9684], ["O", 0.7492, 0.9917, 0.5843], ["O", 0.5881, 0.0279, 0.8807], ["O", 0.6114, 0.6628, 0.9774], ["O", 0.8789, 0.2966, 0.5931], ["O", 0.3995, 0.5602, 0.7272], ["O", 0.4195, 0.8662, 0.4848], ["Hf", 0.1342, 0.0008, 0.5546], ["O", 0.6986, 0.5264, 0.5182], ["O", 0.0563, 0.0673, 0.8125], ["O", 0.7474, 0.1442, 0.6546], ["Ti", 0.2992, 0.1678, 0.6736], ["O", 0.9678, 0.7634, 0.9364], ["O", 0.2038, 0.7111, 0.7048], ["O", 0.0205, 0.6989, 0.8237], ["O", 0.6232, 0.6636, 0.6693], ["O", 0.1793, 0.2952, 0.6415], ["O", 0.9322, 0.4989, 0.5491], ["O", 0.4818, 0.118, 0.5216], ["O", 0.9572, 0.1166, 0.733], ["O", 0.0248, 0.2014, 0.8719], ["Ti", 0.5365, 0.7764, 0.6424], ["O", 0.8033, 0.127, 0.887], ["O", 0.07, 0.1033, 0.4991], ["O", 0.2033, 0.1185, 0.8976], ["O", 0.3256, 0.8602, 0.7605], ["Ti", 0.6677, 0.0357, 0.6293], ["Ti", 0.1615, 0.3974, 0.8012], ["O", 0.8838, 0.333, 0.5009], ["O", 0.8174, 0.7247, 0.7995], ["Hf", 0.77, 0.4153, 0.56], ["O", 0.9845, 0.9277, 0.5603], ["Ti", 0.4046, 0.1163, 0.7936], ["Ti", 0.6789, 0.6686, 0.827], ["O", 0.5606, 0.1044, 0.5953], ["O", 0.2512, 0.091, 0.7844], ["Ti", 0.7972, 0.249, 0.929], ["Ti", 0.4136, 0.0792, 0.5694], ["Hf", 0.6256, 0.7362, 0.7312], ["O", 0.0928, 0.3368, 0.5401], ["O", 0.0619, 0.5074, 0.6238], ["O", 0.4728, 0.7259, 0.9202], ["O", 0.6548, 0.1145, 0.4726], ["O", 0.0739, 0.3121, 0.7689], ["Ti", 0.3793, 0.5477, 0.5715], ["Ti", 0.4549, 0.0895, 0.8989], ["Ti", 0.6214, 0.5044, 0.6443], ["Ti", 0.43, 0.8499, 0.8016], ["O", 0.8413, 0.0957, 0.5273], ["O", 0.6153, 0.9036, 0.6516], ["Hf", 0.2152, 0.2658, 0.581], ["Ti", 0.0901, 0.3987, 0.6651], ["O", 0.8634, 0.9014, 0.4834], ["Ti", 0.0031, 0.9057, 0.9268], ["Hf", 0.1017, 0.0473, 0.7478], ["O", 0.7091, 0.1667, 0.9669], ["Hf", 0.6594, 0.1119, 0.5363], ["O", 0.0319, 0.7456, 0.6583], ["O", 0.3372, 0.1693, 0.6115], ["O", 0.7252, 0.5641, 0.5972], ["O", 0.1384, 0.496, 0.8547], ["O", 0.4851, 0.5359, 0.6158], ["Ti", 0.5096, 0.8273, 0.5299], ["O", 0.6752, 0.3693, 0.6171], ["Ti", 0.159, 0.6431, 0.8343], ["O", 0.7424, 0.854, 0.7348], ["Ti", 0.2612, 0.5801, 0.7444], ["O", 0.4778, 0.2035, 0.9338], ["Ti", 0.6893, 0.6616, 0.5543], ["O", 0.5954, 0.705, 0.502], ["O", 0.2855, 0.424, 0.7672], ["O", 0.56, 0.746, 0.7932], ["O", 0.3695, 0.0331, 0.6869], ["Ti", 0.0866, 0.4933, 0.5585], ["O", 0.5971, 0.6057, 0.8743], ["O", 0.9614, 0.3311, 0.6837], ["O", 0.6815, 0.5914, 0.7562], ["O", 0.9671, 0.679, 0.7355], ["O", 0.7969, 0.7645, 0.5414], ["O", 0.8595, 0.2368, 0.8084], ["O", 0.2568, 0.4406, 0.5764], ["O", 0.7672, 0.2951, 0.7194], ["O", 0.3525, 0.5244, 0.956], ["Ti", 0.2872, 0.8134, 0.5857], ["Hf", 0.9199, 0.269, 0.7483], ["Ti", 0.8453, 0.9228, 0.5416], ["O", 0.0942, 0.5396, 0.7792], ["O", 0.3752, 0.1333, 0.8493], ["O", 0.1682, 0.5077, 0.6935], ["O", 0.3326, 0.8178, 0.9788], ["O", 0.8009, 0.9746, 0.8147], ["O", 0.2136, 0.6879, 0.8881], ["Hf", 0.9547, 0.2167, 0.5437], ["O", 0.1769, 0.1505, 0.7047], ["O", 0.7719, 0.4785, 0.6771], ["O", 0.3783, 0.9846, 0.9293], ["Hf", 0.7388, 0.9598, 0.878], ["O", 0.4864, 0.8014, 0.7056], ["O", 0.2716, 0.6613, 0.794], ["Hf", 0.2145, 0.5144, 0.9143], ["O", 0.6527, 0.3804, 0.7851], ["O", 0.9453, 0.2412, 0.948], ["Ti", 0.9488, 0.606, 0.7833], ["O", 0.7596, 0.6163, 0.9271], ["O", 0.1211, 0.57, 0.5131], ["O", 0.375, 0.2923, 0.6916], ["O", 0.2664, 0.1361, 0.5372], ["Hf", 0.3288, 0.8737, 0.6982], ["O", 0.4916, 0.9887, 0.7915], ["O", 0.9892, 0.8947, 0.753], ["O", 0.2087, 0.8549, 0.5315], ["O", 0.6949, 0.7902, 0.8637], ["O", 0.6186, 0.9308, 0.5213], ["Ti", 0.0618, 0.7952, 0.7117], ["O", 0.4588, 0.2455, 0.7719]]}, "definitions": "The barrier for holes is the channel's valence edge less the insulator's, and that for electrons is the insulator's conduction edge less the channel's. By our own rule, the glass's valence edge passes over one filled level for every 20 anions, which in oxides usually puts it 0.2 to 0.7 eV under the highest, and with nitrogen can put it further. Its conduction edge passes over up to as many empty levels that are spread over fewer than ten atoms.", "run_times": ["r²SCAN and HSE06 on the channel's crystal in our DFT code (8 atoms): 28 s on 16 vCPUs (AMD EPYC).", "melt, quench and vibrations of the glass with PET-MAD, 6 runs (102 atoms): 1,561 to 2,541 s each on 4 vCPUs (AMD EPYC).", "r²SCAN relaxation of the glass in our DFT code, 6 runs (102 atoms): 176 to 588 s each on 16 vCPUs (AMD EPYC).", "levels of the glass in our DFT code, once with HSE06 and twice with dielectric-dependent PBE0, 6 runs (102 atoms): 340 to 670 s each on 16 vCPUs (AMD EPYC).", "melt and quench of the insulator on the channel with PET-MAD, 10 runs (241 atoms): 702 to 1,224 s each on 16 vCPUs (AMD EPYC, Intel Xeon).", "r²SCAN relaxation of the stack in our DFT code, 10 runs (241 atoms): 287 to 960 s each on 16 vCPUs (AMD EPYC, Intel Xeon)."]}